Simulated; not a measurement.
{"formula": "HfTiCoRh", "space_group": "F-43m", "property": "orbital make-up of the electronic states", "method": {"name": "r²SCAN, with Löwdin's projections of the states", "program": "our DFT code", "known_error": "In our tests on 61 crystals, our DFT code and VASP agreed within 0.05 eV on a centre and 1 point on a share nine times in ten, but another choice of orbitals often changes a share by 10 to 60% of itself, and typically moves a centre by 0.1 eV, or by 0.3 for an early metal's d and 0.7 for a metal's p."}, "notes": ["Our DFT code projects the states on free atoms' orbitals, made orthogonal by Löwdin's method, and our own script averages over energy, so counts and shares are approximate.", "A shell's centre is the mean energy of the middle 80% of its filled states, over all its element's atoms, and its marks are the means around their 10% and 90% points. Its count includes its share of the bonds, so a formally empty shell has one too.", "Energies are from the Fermi level, and states are counted down to −12 eV, or −17 for Hf 5d and Ti 3d. A shell may have gaps between its marks, so its centre is a mean and needn't be a level. Weight in a distant band can pull a mark far out, and the centre too.", "Densities of states are of both spins, and are converged to about 5%, except beside narrow peaks and in dips. Those at the Fermi level are averaged over about 0.1 eV, so beside a steep edge they take in its tail.", "The rest of the states lies in shells that aren't named, such as most elements' outer s, or in no orbital, as between the atoms. Most metals' empty p shells aren't projected on, so their neighbours' counts and shares take in part of that weight.", "These states are calculated without spin–orbit coupling, which would split Hf 5d.", "The remaining notes are on the crystal's structure and ground state.", "r²SCAN puts the magnetic metals Cr, Fe and Co too low in energy beside many of their compounds, so one that has been made can seem unstable, most of all where that element is among its competing phases.", "r²SCAN can give a metal moments that are too large, or that the real one lacks, and can choose the wrong order."], "structure": {"cell": {"a": 6.281}, "sites": [["Hf", "4a", 0, 0, 0], ["Ti", "4b", 0.5, 0.5, 0.5], ["Co", "4c", 0.25, 0.25, 0.25], ["Rh", "4d", 0.75, 0.75, 0.75]], "relaxed_in": "r²SCAN", "starting_structure": "a calculated one from the Alexandria database"}, "values": {"filled_shells": {"Hf 5d": {"electrons_per_atom": 3.1, "centre_eV": -3.01, "lower_mark_eV": -4.9, "upper_mark_eV": -0.7}, "Ti 3d": {"electrons_per_atom": 2.8, "centre_eV": -2.32, "lower_mark_eV": -4.6, "upper_mark_eV": -0.3}, "Co 3d": {"electrons_per_atom": 7.8, "centre_eV": -2.62, "lower_mark_eV": -4.2, "upper_mark_eV": -1.5}, "Rh 4d": {"electrons_per_atom": 8.2, "centre_eV": -3.74, "lower_mark_eV": -4.8, "upper_mark_eV": -2.2}}, "states_at_the_fermi_level_per_eV_per_atom": 0.64, "mean_states_per_eV_per_atom_in_ranges_from_the_fermi_level": {"−1.5 to 0 eV": 0.52, "−0.3 to 0 eV": 0.55, "0 to 0.3 eV": 0.83, "0 to 1.5 eV": 1.39}, "shares_at_the_fermi_level_percent": {"Ti 3d": 43, "Hf 5d": 22, "Rh 4d": 12, "Co 3d": 8, "the rest": 14}, "states_at_the_fermi_level_per_eV_per_atom_of_its_element": {"Hf 5d": 0.55, "Ti 3d": 1.11, "Co 3d": 0.21, "Rh 4d": 0.32}}, "ground_state": {"method": "r²SCAN", "program": "our DFT code", "energy_above_hull_meV_per_atom": 97, "magnetic_order": "ferromagnetic"}, "notes_on_the_results": {"notes": ["Within 1.5 eV of the Fermi level the density of states, per eV and atom and averaged over about 0.1 eV, is highest (1.95) at +1.00 eV. Within 1.5 eV of the Fermi level it is lowest (0.44) at −0.35 eV."]}, "run_times": {"this_property": ["Our DFT code, r²SCAN single point with density of states (4 atoms, 10×10×10 k-mesh, 18×18×18 k-mesh for the density of states, spin-polarised): 75 s on 4 vCPUs (Intel Xeon)."]}}